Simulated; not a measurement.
{"formula": "Dy5Pd2In4", "space_group": "Pbam", "property": "relaxed structure and formation energy", "method": {"name": "r²SCAN", "program": "our DFT code", "known_error": "On compounds of trivalent lanthanides with 4f in the core in our tests, it missed measured volumes by 1.5% and five formation enthalpies by 0.1 eV per atom on average. Its competing phases and elements may have used any of our builds. Put on one zero, their energies agreed within 0.13 meV per atom in nine of ten, but about one magnetic run in fifty ended in another state."}, "notes": ["A learned potential took the relaxation's first steps, and DFT finished it. No distortion of lower symmetry was looked for, except any that an order of spins or orbitals brings, so the crystal may be unstable against one.", "The hull is built from a list of measured and predicted phases of these elements, in the same method. Most of those were relaxed by a learned potential and then loosely by DFT, which in a few left the potential's cell as it was.", "The states at the Fermi level are averaged over about 0.1 eV.", "A label such as Dy1 counts that element's sites, in the structure's order.", "Our list of phases has no other structure of this formula, so none was compared.", "Dy is calculated as trivalent, with its 4f electrons held in the core, so their moment and levels are left out. Its PAW file is pslibrary's, regenerated with an added f projector that was set by agreement with VASP.", "Holding 4f in the core leaves false steps in formation energy from one lanthanide to the next. The energy above the hull mostly cancels these steps. A frozen 4f shell overstates the lanthanides' contraction."], "values": {"formation_energy_eV_per_atom": -0.813, "energy_above_hull_meV_per_atom": 0, "band_gap_eV": 0.0, "states_at_fermi_level_per_eV_per_atom": 0.6, "unenhanced_sommerfeld_coefficient_mJ_per_K2_per_mol_of_atoms": 1.41, "density_g_per_cm3": 9.31, "volume_Å3_per_atom": 24.07, "magnetic_order_without_4f_moments": "none", "dimensions_of_bonding": 3, "is_polar": false, "nearest_neighbours_Å": {"Dy–Pd": 2.83, "Pd–In": 2.93, "Dy–In": 3.2}, "neighbours": {"Dy1": "8 In (4 at 3.21 and 4 at 3.33 Å) and 4 Dy (2 at 3.42 and 2 at 3.64 Å) [cuboctahedron]", "Dy2": "2 Pd at 2.83 Å (80° apart), 6 In (2 at 3.20, 2 at 3.29 and 2 at 3.38 Å) and 5 Dy at 3.42 to 3.72 Å", "Dy3": "4 Pd (2 at 2.94 and 2 at 2.95 Å), 6 In (2 at 3.31, 2 at 3.32 and 2 at 3.39 Å) and 3 Dy (2 at 3.64 and 1 at 3.72 Å)", "Pd": "6 Dy (2 at 2.83, 2 at 2.94 and 2 at 2.95 Å) and 3 In (1 at 2.93, 1 at 2.98 and 1 at 3.29 Å)", "In1": "2 Pd at 2.93 and 3.29 Å, 3 In (1 at 3.29 and 2 at 3.64 Å) and 8 Dy at 3.29 to 3.39 Å", "In2": "1 Pd at 2.98 Å, 8 Dy at 3.20 to 3.38 Å and 3 In (1 at 3.29 and 2 at 3.64 Å) [distorted anticuboctahedron]"}, "shortest_distances_of_other_pairs_Å": {"Pd–Pd": 3.64}, "lowest_mixture_of_other_formulas": [{"formula": "Dy11Pd4In9", "space_group": "Cmmm", "share_of_atoms": 0.935, "formation_energy_eV_per_atom": -0.801, "structure_is_by_analogy": true}, {"formula": "Dy2Pd2In", "space_group": "P4/mbm", "share_of_atoms": 0.065, "formation_energy_eV_per_atom": -0.956, "structure_is_from": "the Materials Project"}], "energy_above_that_mixture_meV_per_atom": -1}, "structure": {"cell": {"a": 8.021, "b": 18.163, "c": 3.635}, "sites": [["Dy", "2a", 0, 0, 0], ["Dy", "4g", 0.1175, 0.417, 0], ["Dy", "4g", 0.2435, 0.2199, 0], ["Pd", "4h", 0.0269, 0.3046, 0.5], ["In", "4h", 0.0758, 0.8502, 0.5], ["In", "4h", 0.2096, 0.5687, 0.5]], "relaxed_in": "r²SCAN", "before_relaxation": {"source": "a calculated one from the Materials Project", "space_group": "Pbam", "cell": {"a": 8.038, "b": 18.183, "c": 3.632}, "sites": [["Dy", "2a", 0, 0, 0], ["Dy", "4g", 0.1167, 0.4169, 0], ["Dy", "4g", 0.2427, 0.2197, 0], ["Pd", "4h", 0.027, 0.3045, 0.5], ["In", "4h", 0.0774, 0.8501, 0.5], ["In", "4h", 0.2102, 0.5688, 0.5]]}}, "measured": ["The measured magnetic order is ferrimagnetic, at 1.5 K, by neutron diffraction, on a powder (Baran et al., Journal of Alloys and Compounds, 2021). The calculation holds the 4f electrons of Dy in the core, and so leaves out their moments.", "The measured Curie temperature is 88 K, by magnetic susceptibility, on a polycrystal (Baran et al., Journal of Alloys and Compounds, 2021). The calculation holds the 4f electrons of Dy in the core, and so leaves out their moments.", "A real order can be non-collinear, or repeat over a longer distance than any of the few arrangements that are calculated."], "notes_on_the_results": {"notes": ["The formation energy is relative to hcp Dy (taken without spin, though weak 5d moments would lower that metal by about 20 meV per atom in r²SCAN with 4f frozen), fcc Pd (ferromagnetic in r²SCAN, unlike the real metal; the moments lower that metal by about 10 meV per Pd atom) and tetragonal In.", "The relaxed crystal is itself among the listed phases, one from the Materials Project, and the Materials Project or the COD lists a sample in its space group.", "No lower state came from starting with parallel or opposed spins."]}, "run_times": {"relaxation_and_ground_state": ["The learned potential PET-OMat, first guess at the structure, which DFT may not use (22 atoms): 12 s on 4 vCPUs (AMD EPYC).", "Our DFT code, r²SCAN single point, 3 runs (22 atoms): from 30 s (60 k-points, light settings) to 77 s (20 k-points, spin-polarised) on 4 vCPUs (AMD EPYC), summing to 2.3 min.", "Our DFT code, r²SCAN single point, 8 runs: from 18 s (22 atoms, 64 k-points, spin-polarised, light settings) to 68 s (44 atoms, 32 k-points, spin-polarised, light settings) on 16 vCPUs (AMD EPYC), summing to 4.8 min.", "Our DFT code, r²SCAN relaxation, 2 runs (22 atoms): 20 s (80 k-points, 4 steps) and 32 s (180 k-points, 3 steps) on 16 vCPUs (AMD EPYC).", "Our DFT code, r²SCAN single point with band energies (22 atoms, 96 k-points, bands at 118 k-points): 44 s on 16 vCPUs (AMD EPYC).", "Together these used 1.9 vCPU-hours."]}}